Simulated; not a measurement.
{"formula": "Yb4Ge3O9F6", "space_group": "Cmcm", "property": "relaxed structure and formation energy", "method": {"name": "r²SCAN", "program": "our DFT code", "known_error": "On oxides and halides in our tests, it missed measured formation enthalpies by 0.07 eV per atom and volumes by 1% on average. Its competing phases and elements may have used any of our builds. Put on one zero, their energies agreed within 0.13 meV per atom in nine of ten, but about one magnetic run in fifty ended in another state."}, "notes": ["The values with spin–orbit coupling rest on a further run, with no atom moved and the spins started along c. All the others leave it out. In our tests on six compounds, our DFT code and VASP differed by 0.01 eV per atom on average in the coupling's effect on the formation energy.", "The hull is built from a list of measured and predicted phases of these elements, in the same method. Most of those were relaxed by a learned potential and then loosely by DFT, which in a few left the potential's cell as it was.", "A label such as Yb1 counts that element's sites, in the structure's order.", "The formation energy is relative to fcc Yb, diamond Ge, O₂ molecules and F₂ molecules.", "Our list of phases has no other structure of this formula, so none was compared.", "r²SCAN binds trivalent Yb too weakly, by about 0.6 eV for each Yb atom beyond its usual error, and divalent YbCl₂ by 0.4, in our tests against measurement. It also puts Yb's filled 4f levels too high, which narrows the gap of a compound of divalent Yb or closes it.", "Beside the open 4f shell of trivalent Ce, Eu or Yb, the gap in r²SCAN usually opens at the 4f levels, and was 4 to 8 times too narrow in our tests on five oxides.", "With spin–orbit coupling a gap in r²SCAN is usually too narrow, so it needn't be nearer the real one than the gap without.", "r²SCAN can choose the wrong magnetic order, or give one to a crystal that really has none."], "caution": "Some of these results are doubtful; see the notes after them.", "structure": {"cell": {"a": 14.775, "b": 10.664, "c": 7.008}, "sites": [["Yb", "8g", 0.1282, 0.2079, 0.25], ["Yb", "8g", 0.1454, 0.562, 0.25], ["Ge", "4a", 0, 0, 0], ["Ge", "8g", 0.1565, 0.8812, 0.25], ["O", "4c", 0, 0.0576, 0.25], ["O", "8g", 0.2109, 0.025, 0.25], ["O", "8g", 0.2203, 0.7451, 0.25], ["O", "16h", 0.0892, 0.1259, 0.5418], ["F", "4c", 0, 0.3054, 0.25], ["F", "4c", 0, 0.5919, 0.25], ["F", "16h", 0.1422, 0.3879, 0.0615]], "relaxed_in": "r²SCAN", "before_relaxation": {"source": "a calculated one from the Materials Project", "space_group": "Cmcm", "cell": {"a": 15.226, "b": 10.937, "c": 7.1}, "sites": [["Yb", "8g", 0.122, 0.2281, 0.25], ["Yb", "8g", 0.1345, 0.5456, 0.25], ["Ge", "4a", 0, 0, 0], ["Ge", "8g", 0.1514, 0.8832, 0.25], ["O", "4c", 0, 0.0579, 0.25], ["O", "8g", 0.204, 0.0274, 0.25], ["O", "8g", 0.212, 0.7436, 0.25], ["O", "16h", 0.0876, 0.1234, 0.5405], ["F", "4c", 0, 0.3271, 0.25], ["F", "4c", 0, 0.6034, 0.25], ["F", "16h", 0.1562, 0.3811, 0.0503]]}}, "values": {"formation_energy_eV_per_atom": -3.089, "energy_above_hull_meV_per_atom": 0, "cohesive_energy_eV_per_atom": 5.39, "band_gap_eV": 0.85, "gap_is_direct": true, "least_direct_gap_eV": 0.85, "density_g_per_cm3": 7.03, "volume_Å3_per_atom": 12.55, "magnetic_order": "ferromagnetic", "kind_of_order_is_decided_in_this_method": false, "net_moment_μB_per_formula_unit": 4.0, "formation_energy_with_spin_orbit_eV_per_atom": -3.11, "band_gap_with_spin_orbit_eV": 0.62, "dimensions_of_bonding": 3, "is_polar": false, "nearest_neighbours_Å": {"Ge–O": 1.73, "Yb–F": 2.16, "Yb–O": 2.16}, "neighbours": {"Yb1": "3 F (1 at 2.16 and 2 at 2.34 Å) and 5 O (1 at 2.27, 3 at 2.30 and 1 at 2.48 Å) [distorted YbF₃O₅ triangular dodecahedron]", "Yb2": "2 O at 2.16 and 2.24 Å and 5 F (1 at 2.17, 2 at 2.25 and 2 at 2.28 Å)", "Ge1": "6 O (2 at 1.86 and 4 at 1.90 Å) [GeO₆ octahedron, angles 85 to 95°]", "Ge2": "4 O (2 at 1.73 and 2 at 1.77 Å) [GeO₄ tetrahedron, angles 106 to 119°]", "O1": "2 Ge at 1.86 Å (141° apart) and 2 Yb at 2.48 Å", "O2 and O3": "1 Ge at 1.73 Å and 2 Yb at 2.16 to 2.30 Å", "O4": "2 Ge at 1.77 and 1.90 Å (119° apart) and 1 Yb at 2.30 Å", "F1": "2 Yb at 2.16 Å (122° apart)", "F2": "2 Yb at 2.17 Å (163° apart)", "F3": "3 Yb (1 at 2.25, 1 at 2.28 and 1 at 2.34 Å)"}, "shortest_distances_of_other_pairs_Å": {"Ge–Ge": 3.16, "Yb–Ge": 3.4, "Yb–Yb": 3.69}, "lowest_mixture_of_other_formulas": [{"formula": "Yb2Ge2O7", "space_group": "Fd-3m", "share_of_atoms": 0.5, "formation_energy_eV_per_atom": -2.673, "structure_is_from": "the Materials Project"}, {"formula": "YbF3", "space_group": "Pnma", "share_of_atoms": 0.364, "formation_energy_eV_per_atom": -4.123, "structure_is_from": "the Materials Project"}, {"formula": "GeO2", "space_group": "P4_2/mnm", "share_of_atoms": 0.136, "formation_energy_eV_per_atom": -1.818, "structure_is_from": "the Materials Project"}], "energy_above_that_mixture_meV_per_atom": -5}, "measured": ["Measured: volume 12.70 Å³/atom (diffraction)."], "notes_on_the_results": {"notes": ["DFT reaches this structure both by itself and after a learned potential has taken the relaxation's first steps. No distortion of lower symmetry was looked for, except any that an order of spins or orbitals brings, so the crystal may be unstable against one.", "The lowest orders that were compared lie within 1 meV per magnetic atom of each other, so in this method the crystal would order only below about 10 K, if at all, unless other pairs of spins couple more strongly.", "Through its 5 O and 3 F, Yb1 shares edges with 3 Yb and 2 Ge, and corners with 2 Yb and 4 Ge. Through its 2 O and 5 F, Yb2 shares edges with 4 Yb, and corners with 3 Yb and 2 Ge. Through its 6 O, Ge1 shares edges with 4 Yb, and corners with 6 Ge (Ge–O–Ge 119 to 141°). Through its 4 O, Ge2 shares corners with 6 Yb and 2 Ge (Ge–O–Ge 119°).", "The relaxed crystal is itself among the listed phases, one from the Materials Project, and the Materials Project or the COD lists a sample in its space group.", "The magnetic order is undecided, since the lowest states are too close to rank with confidence.", "The gap depends on the order: in r²SCAN and on the same k-points, another state, with opposed spins and no net moment, has a gap that is 0.10 eV wider.", "The band gap is direct, at the zone-boundary point k = (1, 0, 0). Both edges of the gap belong to the minority spin. The valence bands are as high at a point near k = (1, 0, 0.33), to within 0.01 eV. Here k is in the reciprocal axes of the conventional cell.", "Its band edges weren't searched for again with spin–orbit coupling, so its gap with that may be too wide."]}, "run_times": {"relaxation_and_ground_state": ["The learned potential PET-MAD, first guess at the structure, which DFT may not use (44 atoms): 14 s on 4 vCPUs (AMD EPYC).", "Our DFT code, r²SCAN single point, 70 runs: from 13 s (44 atoms, 36 k-points, light settings) to 2.0 min (88 atoms, 24 k-points, spin-polarised, light settings) on 16 vCPUs (AMD EPYC), summing to 54 min.", "Our DFT code, r²SCAN relaxation, 2 runs (44 atoms, spin-polarised): 48 s (24 k-points, 6 steps) and 58 s (36 k-points, 7 steps) on 16 vCPUs (AMD EPYC).", "Our DFT code, r²SCAN single point with band energies, 3 runs (44 atoms, spin-polarised): from 38 s (24 k-points, bands at 18 k-points) to 1.8 min (72 k-points, bands at 68 k-points) on 16 vCPUs (AMD EPYC), summing to 3.6 min.", "Our DFT code, r²SCAN+SOC single point with band energies (44 atoms, 24 k-points, bands at 18 k-points): 2.2 min on 16 vCPUs (AMD EPYC).", "Together these used 16 vCPU-hours."]}}